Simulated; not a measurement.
{"formula": "Ba3Gd2O5Br2", "space_group": "I4/mmm", "property": "refractive index and optical absorption", "method": {"name": "r²SCAN by independent particles, moved to HSE06's gap, without excitons, local fields, phonons or spin–orbit coupling", "program": "dft", "known_error": "We have no test on magnets, and in our tests on 54 other crystals with direct gaps over 1.2 eV, it missed the refractive index measured below the gap by 3% on average."}, "notes": ["In a magnet one shift for all transitions is crude, and those within an ion's own shell, which colour many such crystals, are missing. r²SCAN misplaces the f levels of Gd, so the transitions from or to them are unreliable.", "The remaining notes are on the crystal's structure and ground state.", "The gap in r²SCAN is typically 20 to 30% too narrow, by our tests.", "r²SCAN can choose the wrong magnetic order, or give one to a crystal that really has none."], "values": {"refractive_index_at_long_wavelengths": 1.92, "electronic_permittivity": 3.67, "refractive_index_at_589_nm": 1.95, "refractive_index_at_589_nm_by_polarisation": {"across c": 1.95, "along c": 1.96}, "birefringence_at_long_wavelengths": 0.006, "birefringence_at_589_nm": 0.007, "abbe_number": 38, "onset_of_direct_absorption_at_1_per_μm_eV": 5.62, "onset_above_band_gap_eV": 0.77, "onset_of_direct_absorption_at_10_per_μm_eV": 6.03, "direct_absorption_at_589_nm_per_μm": 0, "efficiency_of_an_ideal_solar_cell_0.5_μm_thick_by_direct_absorption_percent": 0.0}, "structure": {"cell": {"a": 4.494, "c": 25.901}, "sites": [["Ba", "2a", 0, 0, 0], ["Ba", "4e", 0, 0, 0.1564], ["Gd", "4e", 0, 0, 0.4166], ["O", "2b", 0, 0, 0.5], ["O", "8g", 0, 0.5, 0.0943], ["Br", "4e", 0, 0, 0.2944]], "relaxed_in": "r²SCAN", "starting_structure": "a calculated one, made by putting other elements into a structure from the Materials Project or the Crystallography Open Database and relaxing it with the learned potential PET-OMat"}, "ground_state": {"method": "r²SCAN", "program": "dft", "energy_above_hull_meV_per_atom": 24, "magnetic_order": "antiferromagnetic"}, "notes_on_the_results": {"notes": ["Every transition is moved up by 1.08 eV, which makes the least direct gap 4.87 eV, as in HSE06. That is also its band gap, to within 0.02 eV.", "The transition across r²SCAN's least direct gap is forbidden or nearly so: its Kane energy 2|p|²/m is under 0.01 eV. The first transition at that point whose mean Kane energy is 1 eV or more lies 0.76 eV higher.", "Direct absorption that is under 1 per μm, but can still matter in a thick piece, begins at the least direct gap of 4.87 eV.", "Some polarisation reaches 1 per μm at 5.61 eV, and at 5.81 eV all of them do, a spread of 0.20 eV. By axis, it is first reached at 5.61 eV across c and 5.81 eV along c.", "Up to 12 eV, the mean ε₂, smoothed by 0.1 eV, has a peak of 6.3 at 8.7 eV.", "The onsets share the error of HSE06's gap. In our tests on crystals other than halides to which it gave 4 to 6 eV, HSE06 missed 14 measured band gaps by 0.4 eV on average, nearly always too narrow, and 28 edges of absorption by as much, either way."]}, "run_times": {"this_property": ["HSE06 single point with band energies (24 atoms, 15 k-points, bands at 5 k-points, spin-polarised): 2.2 min on 16 vCPUs (Intel Xeon).", "r²SCAN single point with independent-particle optics (24 atoms, 72 k-points, 36-point k-mesh for the optics, 287 bands, k·p interpolation between the k-points, spin-polarised): 84 s on 16 vCPUs (AMD EPYC).", "r²SCAN single point with independent-particle optics (24 atoms, 72 k-points, 1 k-point for the optics, 129 empty bands, spin-polarised): 1.8 min on 16 vCPUs (Intel Xeon).", "Together these used 86 vCPU-minutes."]}}